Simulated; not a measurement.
{"material": "amorphous SiO₂/largely crystalline HfO₂ with an oxide layer of 75% Dy and 25% Ta", "family": "dipole layers between amorphous silica and largely crystalline hafnia", "design": {"dopant": "Dy", "codopant": "Ta", "share": 25}, "added_cations_1e14_per_cm2": {"Dy": 5.44, "Ta": 1.81}, "method": "Learned potentials made this structure. NEP89 quenched the two films, and PET-MAD relaxed them, and then, with every mass set to 25 u, melted the middle of the stack at 5000 K, held it at 3200 K for 4.5 ps, cooled it to 1400 K in 9 ps and then to 100 K, and relaxed it. r²SCAN in our DFT code at 500 eV (PAW, Γ point, dipole correction) then relaxed it for up to 12 steps, towards 0.12 eV/Å. Atoms tagged 0 stayed where the potentials put them, and those tagged 2 moved as one body. The undoped stacks' and crystalline oxides' values were calculated beforehand in our DFT code, with the same PAW files. A threshold shift is the vacuum step of a blank, which is the same stack with a layer of HfO₂, less this stack's. The learned potential is poor for open 4f shells, so it melted Y in place of Dy, and only the DFT relaxation tells the two apart. There Dy is trivalent, with its 4f electrons held in the core, so their levels are left out of the gap.", "check_against_measurements": "This method missed its check: for six elements, differences between mean shifts were 0.32 V off, where 0.25 was allowed and predicting no change gives 0.44. That supports a large change's direction, and not its size. The other quantities are unchecked. Measured with Dy alone, in other stacks: about −0.25 V from a 1 nm cap, of which an unknown share reached the interface (Van Elshocht et al., Journal of Vacuum Science and Technology B 27, 209, 2009).", "limits": "There is no silicon channel, gate metal or fixed charge, and the layer was put at the interface by hand. The potentials have no explicit long-range electrostatics. PET-MAD's energies favour large dipoles more than r²SCAN's do, so it probably exaggerates differences between layers. The slab's free faces can set its gap. The melt's height is fixed by an assumed volume for each oxide, which the added thickness mostly repeats.", "note": "This is one small glass. Its step scatters from glass to glass by 0.6 to 1.2 V, depending on the layer, so only the mean of many is a prediction. A state's shares are as our DFT code divides it among the atoms, and another division would give other shares.", "caution": "Some of these results are doubtful; see the notes after them.", "zero_of_the_shifts": "The blank only adds HfO₂ to HfO₂, which should shift nothing, yet its vacuum step lies 0.26 ± 0.05 V from that of the stack with no layer, for an unknown cause. So the zero of these shifts is unsure by about that much, and those from the blank were mostly more negative than the measured ones.", "threshold_shift_of_all_cells_V": {"mean": -0.302, "standard_error": 0.072, "cells": 127, "mean_from_the_stack_with_no_layer": -0.039}, "r2SCAN": {"vacuum_step_hafnia_less_silica_eV": -1.089, "slab_gap_eV": 3.799, "highest_filled_state_shares": {"O": 0.95, "Si": 0.02, "Hf": 0.01, "Ta": 0.0, "Dy": 0.02}, "lowest_empty_state_shares": {"O": 0.39, "Si": 0.0, "Hf": 0.6, "Ta": 0.01, "Dy": 0.0}, "threshold_shift_V": -0.201, "largest_force_left_eV_per_angstrom": 0.058, "dopants": {"Dy": {"effective_coordination_number": 5.13, "oxygen_bond_angstrom": 2.255, "share_of_its_oxygens_on_Si": 0.5, "share_of_its_oxygens_on_Hf": 0.64}, "Ta": {"effective_coordination_number": 5.25, "oxygen_bond_angstrom": 1.951, "share_of_its_oxygens_on_Si": 0.45, "share_of_its_oxygens_on_Hf": 0.55}}, "Si_O_Si_bridges": 38, "oxygens_on_one_Si": 19, "O_O_bonds": 0}, "structure_from_the_learned_potentials": {"cell_angstrom": [10.5, 10.5, 29.0], "elements": "O O O Si O Si Si Si Si O O O Si O O Si O O Si O Si O O Si O Si O Si O Si O O O O O Si O O Si O Si O O O O O O Si O O O O O O O Si O Si Si Si Si O Si O O O O O Si O O O O Hf O Hf Hf O O O O O O O O O Hf Hf O O O Hf O Hf O O O O Hf O Hf O O O Hf O Hf Hf O O O O Hf Hf Hf O Hf Hf O Hf O O O Hf Hf Hf O O O Hf O Hf O O O O O O O O Hf O O O O Ta O O O Dy O O Dy O O O O Ta Dy Dy O Dy O O Dy O", "tags": "1010011110010111110000110000100011111101010100100001000111101011010101002212212212222111212111222221221121112122122111121111221212211121211112221111111111111111111111", "positions_angstrom": [[3.439, 6.708, 14.222], [8.64, 5.703, 7.399], [1.699, 0.598, 9.884], [5.654, 4.928, 6.589], [6.681, 10.021, 8.699], [5.85, 0.905, 9.054], [10.09, 2.503, 16.644], [3.114, 5.218, 14.714], [1.665, 4.864, 9.088], [6.353, 4.644, 8.036], [8.553, 8.902, 7.281], [0.345, 2.169, 13.42], [1.719, 0.686, 8.38], [9.472, 1.936, 10.517], [2.112, 3.254, 18.389], [9.442, 0.356, 10.916], [4.588, 0.129, 9.811], [0.171, 10.494, 11.914], [2.967, 1.622, 5.811], [2.766, 3.223, 5.5], [8.082, 9.222, 8.778], [2.188, 3.916, 7.869], [7.621, 7.813, 9.554], [0.222, 0.567, 13.431], [8.873, 7.211, 5.252], [7.969, 4.474, 8.246], [9.904, 9.843, 5.24], [2.728, 4.519, 6.454], [9.675, 4.139, 12.017], [0.227, 0.651, 5.781], [0.451, 7.987, 6.622], [4.494, 1.259, 5.318], [7.315, 3.018, 13.388], [9.283, 9.967, 9.574], [8.499, 4.279, 9.76], [3.5, 7.156, 9.176], [3.85, 9.773, 12.338], [5.109, 7.056, 9.008], [8.563, 2.838, 5.858], [1.327, 10.412, 14.404], [8.208, 5.837, 5.828], [6.341, 2.069, 10.052], [2.876, 1.287, 7.405], [6.325, 5.793, 11.028], [8.455, 3.114, 7.472], [5.592, 3.574, 5.724], [1.728, 4.664, 13.916], [9.53, 8.482, 6.068], [0.432, 0.506, 7.397], [6.58, 5.996, 5.781], [1.726, 0.815, 5.119], [4.343, 4.211, 14.512], [4.114, 5.325, 6.715], [0.811, 6.047, 8.408], [7.326, 1.817, 5.443], [6.246, 7.181, 10.216], [5.595, 8.372, 11.207], [7.998, 9.898, 13.363], [4.282, 9.403, 10.857], [1.43, 6.865, 7.156], [9.748, 3.526, 10.549], [1.761, 5.754, 6.005], [6.346, 1.858, 13.955], [0.72, 3.929, 9.984], [8.563, 4.352, 5.172], [3.692, 1.258, 16.135], [5.712, 1.647, 7.556], [3.2, 8.366, 10.197], [5.797, 2.002, 5.986], [8.138, 10.453, 11.835], [2.737, 7.598, 7.786], [9.898, 2.016, 5.477], [8.207, 3.188, 22.068], [9.681, 10.187, 23.452], [9.193, 7.025, 18.795], [9.682, 3.187, 23.452], [1.843, 8.437, 22.349], [8.956, 1.303, 16.673], [0.476, 4.935, 23.82], [2.956, 6.687, 22.065], [4.464, 9.554, 14.931], [5.677, 6.689, 21.871], [8.535, 1.438, 23.881], [3.284, 4.937, 23.879], [8.205, 6.69, 22.068], [1.639, 1.371, 20.151], [5.481, 3.296, 19.616], [5.424, 10.235, 19.731], [0.476, 8.438, 23.823], [2.72, 5.124, 16.322], [5.676, 10.187, 21.871], [2.804, 1.332, 17.838], [4.257, 4.935, 19.936], [7.799, 8.474, 18.014], [0.43, 3.186, 21.864], [5.724, 1.436, 23.828], [2.958, 3.187, 22.064], [8.536, 8.439, 23.881], [4.43, 3.186, 23.455], [4.286, 8.491, 20.053], [7.094, 1.438, 22.356], [3.283, 1.438, 23.878], [4.673, 3.93, 17.719], [9.641, 1.539, 19.965], [7.095, 4.938, 22.355], [0.957, 1.667, 16.677], [0.329, 6.517, 19.785], [0.354, 10.319, 19.78], [0.427, 10.186, 21.865], [6.831, 4.986, 20.204], [0.428, 6.688, 21.866], [8.537, 4.94, 23.88], [8.176, 6.83, 15.12], [7.092, 8.438, 22.358], [1.846, 4.935, 22.349], [4.262, 10.018, 17.927], [8.166, 5.151, 18.551], [0.501, 3.21, 19.753], [7.124, 3.23, 18.316], [4.427, 10.186, 23.455], [1.262, 8.444, 20.162], [5.038, 1.963, 12.996], [9.319, 9.905, 18.524], [5.417, 6.726, 19.763], [1.844, 1.437, 22.348], [9.681, 6.688, 23.452], [9.66, 4.806, 19.948], [5.725, 4.936, 23.825], [1.588, 6.493, 18.24], [4.428, 6.686, 23.455], [5.68, 3.186, 21.87], [5.517, 10.456, 16.324], [9.139, 8.223, 16.339], [4.346, 1.597, 19.344], [3.283, 8.437, 23.877], [6.766, 6.674, 18.295], [0.476, 1.438, 23.82], [6.795, 1.436, 20.246], [9.89, 3.525, 15.453], [6.852, 8.599, 20.047], [8.159, 1.489, 18.636], [2.955, 10.187, 22.065], [8.204, 10.188, 22.068], [5.724, 8.437, 23.83], [6.784, 0.024, 18.142], [3.05, 5.015, 18.203], [6.347, 6.225, 14.687], [9.548, 5.781, 14.115], [1.661, 4.917, 20.228], [10.371, 10.039, 16.316], [2.923, 5.691, 9.734], [6.143, 1.976, 15.585], [5.149, 7.86, 13.724], [9.752, 3.283, 18.037], [9.356, 10.428, 14.163], [6.588, 8.728, 16.403], [8.041, 5.31, 16.53], [10.45, 4.161, 13.772], [2.862, 8.342, 18.43], [6.236, 3.599, 11.566], [7.68, 8.354, 13.625], [3.386, 0.658, 13.931], [1.525, 10.12, 18.034], [4.16, 6.654, 18.118], [5.993, 4.266, 15.906], [6.783, 0.254, 14.005]]}, "structure_after_r2SCAN": {"cell_angstrom": [10.5, 10.5, 29.0], "elements": "O O O Si O Si Si Si Si O O O Si O O Si O O Si O Si O O Si O Si O Si O Si O O O O O Si O O Si O Si O O O O O O Si O O O O O O O Si O Si Si Si Si O Si O O O O O Si O O O O Hf O Hf Hf O O O O O O O O O Hf Hf O O O Hf O Hf O O O O Hf O Hf O O O Hf O Hf Hf O O O O Hf Hf Hf O Hf Hf O Hf O O O Hf Hf Hf O O O Hf O Hf O O O O O O O O Hf O O O O Ta O O O Dy O O Dy O O O O Ta Dy Dy O Dy O O Dy O", "tags": "1010011110010111110000110000100011111101010100100001000111101011010101002212212212222111212111222221221121112122122111121111221212211121211112221111111111111111111111", "positions_angstrom": [[3.529, 7.146, 14.002], [8.64, 5.703, 7.399], [1.711, 0.559, 9.88], [5.654, 4.928, 6.589], [6.681, 10.021, 8.699], [5.852, 0.909, 9.031], [10.078, 3.067, 16.478], [3.206, 5.677, 14.539], [1.7, 4.891, 9.086], [6.353, 4.644, 8.036], [8.553, 8.902, 7.281], [0.557, 2.533, 13.251], [1.719, 0.686, 8.38], [9.501, 2.076, 10.416], [2.135, 3.88, 18.217], [9.41, 0.515, 10.844], [4.553, 0.158, 9.727], [0.11, 10.722, 11.9], [2.967, 1.622, 5.811], [2.766, 3.223, 5.5], [8.082, 9.222, 8.778], [2.188, 3.916, 7.869], [7.644, 7.842, 9.568], [0.202, 0.97, 13.336], [8.873, 7.211, 5.252], [7.969, 4.474, 8.246], [9.904, 9.843, 5.24], [2.728, 4.519, 6.454], [9.67, 4.386, 11.942], [0.227, 0.651, 5.781], [0.451, 7.987, 6.622], [4.494, 1.259, 5.318], [7.297, 3.268, 13.12], [9.256, 10.031, 9.57], [8.491, 4.356, 9.753], [3.502, 7.212, 9.184], [3.889, 9.994, 12.294], [5.108, 7.168, 8.989], [8.563, 2.838, 5.858], [1.234, 10.752, 14.357], [8.208, 5.837, 5.828], [6.334, 2.09, 10.003], [2.876, 1.287, 7.405], [6.304, 5.895, 10.972], [8.455, 3.114, 7.472], [5.592, 3.574, 5.724], [1.858, 5.064, 13.735], [9.53, 8.482, 6.068], [0.432, 0.506, 7.397], [6.58, 5.996, 5.781], [1.726, 0.815, 5.119], [4.452, 4.685, 14.428], [4.114, 5.325, 6.715], [0.811, 6.047, 8.408], [7.326, 1.817, 5.443], [6.231, 7.29, 10.205], [5.594, 8.496, 11.19], [7.966, 10.359, 13.306], [4.256, 9.491, 10.832], [1.43, 6.865, 7.156], [9.766, 3.653, 10.532], [1.761, 5.754, 6.005], [6.279, 2.254, 13.826], [0.767, 3.98, 10.006], [8.563, 4.352, 5.172], [3.653, 1.815, 15.919], [5.712, 1.647, 7.556], [3.185, 8.404, 10.228], [5.797, 2.002, 5.986], [8.069, 10.769, 11.745], [2.737, 7.598, 7.786], [9.898, 2.016, 5.477], [8.178, 3.832, 21.887], [9.652, 10.831, 23.271], [9.168, 7.644, 18.662], [9.653, 3.831, 23.272], [1.814, 9.08, 22.168], [8.959, 1.866, 16.556], [0.447, 5.579, 23.639], [2.927, 7.33, 21.884], [4.346, 10.013, 14.901], [5.648, 7.332, 21.69], [8.506, 2.082, 23.7], [3.255, 5.581, 23.698], [8.176, 7.334, 21.888], [1.62, 2.001, 19.968], [5.467, 3.926, 19.433], [5.387, 10.868, 19.565], [0.447, 9.081, 23.642], [2.736, 5.692, 16.13], [5.647, 10.831, 21.69], [2.78, 1.946, 17.631], [4.241, 5.562, 19.751], [7.763, 9.052, 17.844], [0.401, 3.83, 21.684], [5.696, 2.08, 23.647], [2.93, 3.831, 21.883], [8.507, 9.083, 23.7], [4.401, 3.83, 23.274], [4.263, 9.112, 19.88], [7.065, 2.082, 22.175], [3.254, 2.082, 23.697], [4.702, 4.56, 17.546], [9.63, 2.175, 19.768], [7.066, 5.582, 22.174], [0.965, 2.275, 16.497], [0.322, 7.145, 19.609], [0.33, 10.951, 19.608], [0.398, 10.83, 21.685], [6.816, 5.608, 20.033], [0.399, 7.331, 21.685], [8.508, 5.584, 23.699], [8.32, 7.27, 14.959], [7.063, 9.082, 22.177], [1.816, 5.579, 22.168], [4.2, 10.663, 17.796], [8.185, 5.753, 18.412], [0.515, 3.839, 19.559], [7.128, 3.835, 18.13], [4.398, 10.83, 23.275], [1.251, 9.072, 19.982], [4.931, 2.337, 12.918], [9.274, 10.491, 18.395], [5.406, 7.348, 19.575], [1.815, 2.081, 22.168], [9.652, 7.331, 23.271], [9.665, 5.424, 19.782], [5.696, 5.58, 23.644], [1.578, 7.093, 18.059], [4.399, 7.33, 23.274], [5.651, 3.83, 21.69], [5.462, 11.006, 16.185], [9.112, 8.756, 16.195], [4.333, 2.237, 19.17], [3.254, 9.081, 23.696], [6.754, 7.246, 18.093], [0.447, 2.082, 23.639], [6.772, 2.061, 20.073], [9.811, 3.946, 15.183], [6.816, 9.201, 19.867], [8.125, 2.076, 18.477], [2.926, 10.831, 21.884], [8.175, 10.832, 21.887], [5.695, 9.081, 23.649], [6.741, 0.62, 17.978], [3.055, 5.645, 18.004], [6.47, 6.694, 14.605], [9.716, 6.244, 13.925], [1.648, 5.551, 20.057], [10.331, 10.584, 16.204], [2.958, 5.725, 9.717], [6.173, 2.464, 15.444], [5.227, 8.359, 13.73], [9.795, 3.919, 17.832], [9.264, 11.042, 14.082], [6.534, 9.299, 16.255], [8.175, 5.838, 16.402], [10.563, 4.596, 13.603], [2.829, 8.967, 18.275], [6.14, 3.745, 11.369], [7.766, 8.804, 13.571], [3.283, 1.005, 13.781], [1.48, 10.739, 17.866], [4.151, 7.291, 17.935], [6.092, 4.767, 15.801], [6.661, 0.628, 13.896]]}, "notes_on_the_results": {"known_limit": "Where our DFT code holds a lanthanide's 4f shell in the core, it uses pslibrary's PAW files with an added f projector. That projector was set by agreement with VASP, so a repeat in VASP isn't wholly independent. "}, "run_times": ["melt and quench of 2 cells with the learned potential PET-MAD, 64 runs (166 atoms): 2,088 to 6,981 s each on 4 vCPUs (AMD EPYC, Intel Xeon).", "r²SCAN relaxation in our DFT code, 127 runs (166 atoms): 126 to 1,321 s each on 16 vCPUs (AMD EPYC, Intel Xeon).", "HSE06 single point in our DFT code, 4 runs (166 atoms): 553 to 970 s each on 16 vCPUs (AMD EPYC, Intel Xeon)."]}